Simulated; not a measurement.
{"formula": "MnCr2S4", "space_group": "Fd-3m", "property": "sound speeds, the Debye temperature, and rough estimates of the thermal conductivity", "method": {"name": "Christoffel's equation for sound, starting from the crystal as relaxed in PBEsol", "program": "dft", "run_in": "PBEsol", "by_quantity": ["Debye temperature, longitudinal speed of sound, transverse speed of sound: PBEsol, from the elastic constants"], "in_general": "The elastic constants, from strained cells in the ground state's own method, give the speeds and the Debye temperature. Cahill's model gives the conductivity of a glass, and Slack's formula a rough one for the crystal, with no scattering calculated and the anharmonicity guessed from Poisson's ratio. In our test on 51 measured crystals, with r²SCAN's elastic constants, Slack's was typically off by a factor of 2.6, either way. The ground state's own program gives the stresses. Our own scripts fit the elastic constants to them, and apply the published formulas.", "caveats": ["The ground state's runs didn't search the filling of the open d or f shell, so a state of lower energy, perhaps with a gap, may have been missed."]}, "values": {"longitudinal_sound_speed_of_a_polycrystal_in_km/s": 5.72, "shear_sound_speed_of_a_polycrystal_in_km/s": 2.95, "Debye_mean_of_the_sound_speeds_in_km/s": 3.29, "highest_sound_speed_in_any_direction_in_km/s": 5.89, "lowest_sound_speed_in_any_direction_in_km/s": 2.62, "acoustic_impedance_of_a_polycrystal_in_MRayl": 22.8, "Debye_temperature_from_the_elastic_constants_in_K": 380, "least_lattice_thermal_conductivity_at_300_K_by_Cahill's_model_in_W/(m_K)": 0.86, "lattice_thermal_conductivity_at_300_K_by_Slack's_formula_in_W/(m_K)": null}, "structure": {"origin_choice": 2, "cell": {"a": 9.859}, "sites": [["Mn", "8a", 0.125, 0.125, 0.125], ["Cr", "16d", 0.5, 0.5, 0.5], ["S", "32e", 0.2606, 0.2606, 0.2606]], "relaxed_in": "PBEsol", "starting_structure": "a measured one from the Crystallography Open Database"}, "notes_on_the_results": {"notes": ["Sound, from the elastic constants by the DFT code's PBEsol: in a polycrystal 5.72 km/s lengthwise and 2.95 in shear, from a bulk modulus of 84.2 GPa, a shear modulus of 34.6 GPa and a density of 3.98 g/cm³. Its acoustic impedance is 22.8 MRayl.", "The three waves' speeds in km/s are 5.50, 3.19 and 3.19 along a. Over all directions they range from 2.62 to 5.89.", "Debye temperature: 380 K, from a mean speed of 3.29 km/s, which is over the single crystal's directions and weights the slowest waves most.", "Cahill's model gives 0.86 W/(m K) at 300 K for the conductivity that its lattice would have as a glass, which is roughly the least that it could have.", "In PBEsol it is a metal, whose electrons carry and scatter heat, so Slack's estimate is left out."]}, "run_times": {"this_calculation": ["PBEsol relaxation in a fixed cell for the elastic constants, 3 runs (14 atoms, 10×10×10 k-mesh, spin-polarised): from 19 s (1 step) to 2.0 min (5 steps) on 16 vCPUs (AMD EPYC), summing to 4.0 min."]}}